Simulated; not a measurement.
{"formula": "CaPdIrO6", "space_group": "P-31c", "property": "lattice thermal conductivity", "of": {"temperature_K": 300}, "method": {"name": "the phonons' Boltzmann equation with three-phonon, four-phonon and isotope scattering but none by spins, and wave-like tunnelling between branches, on forces from r²SCAN", "program": "The DFT code, phono3py 4.13 and FourPhonon 1.3, with our own scripts for the force constants", "known_error": "In our test of r²SCAN near 300 K on 44 crystals that are bonded in three dimensions, it lay typically 13% above single crystals' measured values and 50% above polycrystals', and one in ten was off by a factor of 2. None of those was a metal or a magnet, or held hydrogen."}, "notes": ["The crystal is taken as perfectly ordered, and any mixing of its elements on one kind of site, as in a solid solution, would usually lower the conductivity, and greatly if their masses differ widely.", "The conductivity is a mean over directions, for the perfect lattice as it is at 0 K, whether or not that survives to this temperature.", "The force constants were fitted to the forces in 78 randomly displaced supercells, with Born charges found by perturbation theory with PBEsol+U, on the crystal as relaxed in that, with a U of 2.5 eV on Ir.", "The forces are those of the antiferromagnetic state that was calculated, at 0 K. Heat that the spins carry is left out, and so is their scattering of phonons. That scattering would lower the lattice's part, above all where the spins are disordered. In our test at 300 K, MnF₂, MnO and MnTe, and NiO and Fe₂O₃ with a U, came out at 0.7 to 1.4 times their measured conductivities, but Cr₂O₃ at 3.4 times.", "The strongest bonds set the cubic forces' share, which says little of a loosely held atom.", "The carriers' medians are weighted by the heat that each mode carries, and that of the free path needn't be the product of the other two. These medians follow whichever modes still carry the heat, so more scattering can raise them.", "The carriers' speed along a direction is only its part that way, and the figures that name no direction are of the mean.", "Branches are counted from the lowest at each wavevector.", "The phonons' mesh has 405 wavevectors, and a listed mode's share of the heat is that of all its equivalent wavevectors together. The modes nearest Γ also stand for the longer waves that the mesh misses, so their shares, and those of the lowest frequencies, depend on the mesh.", "Tunnelling between branches is in the conductivity, and is left out of the shares of the heat and of the medians.", "The heat capacity and the diffusivity too are the vibrations' alone.", "Wavevectors q are in the reciprocal axes of the conventional cell.", "The values leave out spin–orbit coupling.", "The remaining notes are on the crystal's structure and ground state.", "The magnetic orders were compared without spin–orbit coupling, which is strong on Ir, and can change which is lowest.", "r²SCAN can choose the wrong magnetic order, or give one to a crystal that really has none."], "caution": "The crystal's structure or ground state is in some doubt; see the notes after the results.", "structure": {"cell": {"a": 5.168, "c": 9.963}, "sites": [["Ca", "2b", 0, 0, 0], ["Pd", "2c", "1/3", "2/3", 0.25], ["Ir", "2d", "2/3", "1/3", 0.25], ["O", "12i", 0.0092, 0.3691, 0.6434]], "relaxed_in": "r²SCAN", "starting_structure": "a calculated one from the Alexandria database"}, "values": {"conductivity_W_per_m_K": 9.9, "conductivity_by_axis_W_per_m_K": {"a": 13, "b": 13, "c": 4.3}, "isotopically_pure_conductivity_W_per_m_K": 10, "conductivity_in_100_nm_grains_W_per_m_K": 6.7, "conductivity_by_axis_within_one_100_nm_grain_W_per_m_K": {"a": 8.6, "b": 8.6, "c": 2.9}, "frequency_below_which_heat_is_carried_in_100_nm_grains_cm-1": {"50%": 95, "90%": 177}, "percent_of_heat_by_the_lowest_three_branches_in_100_nm_grains": 40, "lattice_thermal_diffusivity_mm2_per_s": 4.1, "isochoric_heat_capacity_MJ_per_m3_K": 2.42, "heat_carriers": {"median_free_path_nm": 35, "median_speed_km_per_s": 2.6, "median_lifetime_ps": 13, "percent_of_heat_capacity_that_carries_half_the_heat": 2.5}, "heat_carriers_along_the_best_direction": {"median_speed_km_per_s": 2.3, "median_lifetime_ps": 13, "percent_of_heat_capacity_that_carries_half_the_heat": 1.5}, "heat_carriers_along_the_worst_direction": {"median_speed_km_per_s": 1.5, "median_lifetime_ps": 16, "percent_of_heat_capacity_that_carries_half_the_heat": 0.71}, "frequency_below_which_heat_is_carried_cm-1": {"50%": 80, "90%": 156}, "percent_of_heat_by_frequency_cm-1": {"0 to 50": 27, "50 to 75": 18, "75 to 100": 21, "100 to 125": 14, "125 to 150": 10, "150 to 175": 4, "175 to 200": 1, "200 to 225": 2, "over 225": 4}, "percent_of_heat_by_branch": {"1": 14, "2": 14, "3": 23, "4": 6, "5": 14, "6": 12, "7 to 54": 18}, "modes_that_carry_the_most_heat": [{"branch": 3, "at": "q = (1/9, 0, 0)", "equivalent_wavevectors": 6, "frequency_cm-1": 49, "speed_km_per_s": 5.8, "lifetime_ps": 46, "percent_of_heat": 8.2}, {"branch": 3, "at": "q = (1/9, 0, 1/5)", "equivalent_wavevectors": 12, "frequency_cm-1": 56, "speed_km_per_s": 5.1, "lifetime_ps": 16, "percent_of_heat": 3.5}, {"branch": 1, "at": "q = (1/9, 0, 1/5)", "equivalent_wavevectors": 12, "frequency_cm-1": 27, "speed_km_per_s": 2.4, "lifetime_ps": 54, "percent_of_heat": 2.7}, {"branch": 2, "at": "q = (1/9, 0, 1/5)", "equivalent_wavevectors": 12, "frequency_cm-1": 30, "speed_km_per_s": 2.9, "lifetime_ps": 30, "percent_of_heat": 2.1}, {"branch": 2, "at": "q = (1/9, 0, 0)", "equivalent_wavevectors": 6, "frequency_cm-1": 26, "speed_km_per_s": 3.1, "lifetime_ps": 38, "percent_of_heat": 1.9}, {"branch": 3, "at": "q = (0, 0, 1/5)", "equivalent_wavevectors": 2, "frequency_cm-1": 27, "speed_km_per_s": 3.9, "lifetime_ps": 77, "percent_of_heat": 1.8}, {"branch": 2, "at": "q = (1/9, 1/9, 0)", "equivalent_wavevectors": 6, "frequency_cm-1": 43, "speed_km_per_s": 3.0, "lifetime_ps": 46, "percent_of_heat": 1.6}, {"branch": 1, "at": "q = (1/9, 0, 2/5)", "equivalent_wavevectors": 12, "frequency_cm-1": 38, "speed_km_per_s": 2.2, "lifetime_ps": 44, "percent_of_heat": 1.5}], "heat_capacity_weighted_anharmonic_linewidth_percent_of_frequency": 0.88, "cubic_forces_at_classical_thermal_displacements_percent_of_harmonic": 14, "four_phonon_percent_of_heat_carrying_phonons_scattering": 4, "tunnelling_percent_of_conductivity": 2}, "ground_state": {"method": "r²SCAN", "program": "dft", "energy_above_hull_meV_per_atom": 14, "magnetic_order": "antiferromagnetic"}, "notes_on_the_results": {"notes": ["The conductivity would be 4% higher without four-phonon scattering, and unchanged in the relaxation-time approximation.", "Our own correction for the longest sound waves, which phono3py's mesh samples poorly, gives 10% of the conductivity.", "The grains' walls are taken to scatter every phonon. The conductivity in grains includes 0.20 W/(m K) of tunnelling, which was calculated again with the walls' scattering added to the modes' widths. The values by axis within one grain include tunnelling.", "By the fitted force constants, the lowest optical mode at Γ is 64 cm⁻¹, moving the atoms mostly perpendicular to c, with 50% of its kinetic energy on Ir, 27% on Pd and 23% on O; and the lowest mode of the waves that double the cell, at A, is 44 cm⁻¹, moving the atoms mostly perpendicular to c, with 46% of its kinetic energy on Ir, 25% on Pd and 22% on O. A mode can be low because its atoms are heavy, so these shares needn't show which atom is held most loosely.", "A separate calculation of its harmonic spectrum, by frozen waves, found no imaginary mode at its own wavevectors.", "The remaining notes are on the crystal's structure and ground state.", "Without a U, the gap in r²SCAN of a compound with moments on an open d shell can be several times too narrow."]}, "run_times": {"this_property": ["Drawing of randomly displaced supercells: 2 s on 4 vCPUs (Intel Xeon).", "r²SCAN single point, 82 runs (spin-polarised): from 15 s (54 atoms, 2×2×2 k-mesh) to 68 s (90 atoms, 12 k-points) on 16 vCPUs (AMD EPYC), summing to 46 min.", "PBEsol+U single point, 3 runs (18 atoms, spin-polarised): from 13 s (48 k-points) to 37 s (196 k-points) on 4 vCPUs (AMD EPYC), summing to 86 s.", "PBEsol+U relaxation (18 atoms, 108 k-points, spin-polarised, 5 steps): 16 s on 16 vCPUs (AMD EPYC).", "PBEsol+U single point with band energies, 2 runs (18 atoms, 196 k-points, spin-polarised): 18 s (bands at 15 k-points) and 24 s (bands at 73 k-points) on 16 vCPUs (AMD EPYC).", "PBEsol+U DFPT permittivity and Born charges with their ground state (18 atoms, 196 k-points, further k-points of its own for the field's response, spin-polarised): 83 s on 16 vCPUs (AMD EPYC).", "phono3py and FourPhonon, phonon Boltzmann transport with three-phonon scattering and randomly sampled four-phonon processes, after a fit of force constants to given forces (18 atoms, 405 three-phonon q-points): 3.5 min on 16 vCPUs (AMD EPYC).", "Together these used 14 vCPU-hours."]}}